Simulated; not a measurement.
{"formula": "Rb2PbMgCl6", "space_group": "Fm-3m", "property": "band gap", "method": {"name": "HSE06, without phonons or spin–orbit coupling, but for the values that name the coupling", "program": "dft", "known_error": "In our tests on ten halides of Tl or Pb, HSE06 without spin–orbit coupling missed the measured gap by 0.3 eV on average, either way."}, "notes": ["The change that spin–orbit coupling makes to the gap is from HSE06 made self-consistent with it.", "In our tests on five halides of Tl or Pb, HSE06's gap with the coupling was 0.4 to 1.0 eV narrower than the measured one."], "values": {"band_gap_eV": 4.79, "gap_type": "indirect", "valence_top_at": "W", "conduction_bottom_at": "L", "least_direct_gap_eV": 5.13, "least_direct_gap_at": "L", "band_gap_with_spin_orbit_eV": 4.26, "least_direct_gap_with_spin_orbit_eV": 4.66}, "structure": {"cell": {"a": 10.564}, "sites": [["Rb", "8c", 0.25, 0.25, 0.25], ["Pb", "4a", 0, 0, 0], ["Mg", "4b", 0.5, 0.5, 0.5], ["Cl", "24e", 0.2658, 0, 0]], "relaxed_in": "r²SCAN+rVV10", "starting_structure": "a calculated one from the Alexandria database"}, "ground_state": {"method": "r²SCAN+rVV10", "program": "dft", "energy_above_hull_meV_per_atom": 47, "band_gap_eV": 4.33, "band_gap_with_spin_orbit_eV": 3.73, "magnetic_order": "none"}, "run_times": {"this_property": ["HSE06 single point with band energies (10 atoms, 16 k-points, bands at 2 k-points): 9 s on 16 vCPUs (Intel Xeon).", "HSE06+SOC single point with band energies (10 atoms, 16 k-points, bands at 2 k-points): 55 s on 16 vCPUs (Intel Xeon).", "Together these used 17 vCPU-minutes."]}}